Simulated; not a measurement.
{"material": "amorphous SiO₂/largely crystalline HfO₂ with an oxide layer of Al, at 10.9×10¹⁴ cations/cm²", "family": "thinner and thicker dipole layers between amorphous silica and largely crystalline hafnia", "design": {"dopant": "Al", "codopant": null, "share": 50, "cations": 12}, "added_cations_1e14_per_cm2": {"Al": 10.88}, "method": "Learned potentials made this structure. NEP89 quenched the two films, and PET-MAD relaxed them, and then, with every mass set to 25 u, melted the middle of the stack at 5000 K, held it at 3200 K for 4.5 ps, cooled it to 1400 K in 9 ps and then to 100 K, and relaxed it. r²SCAN at 500 eV (PAW, Γ point, dipole correction) then relaxed it for up to 12 steps, towards 0.12 eV/Å. Atoms tagged 0 stayed where the potentials put them, and those tagged 2 moved as one body. The undoped stacks' and crystalline oxides' values were calculated beforehand in the DFT code, with the same PAW files. A threshold shift is the vacuum step of a blank, which is the same stack with a layer of HfO₂, less this stack's. The blank's layer has as many cations as this one. What HSE06 adds to the blank is taken from a blank with eight. No cell was tested for whether bonds still join the silica to the hafnia.", "check_against_measurements": "At this dose the method failed its check. With La, Al and Y, mean shifts from the blank were 0.37 V off, where predicting no shift gives 0.29, though the three came out in the measured order. From the stack with no layer, which wasn't the check's zero, they were 0.20 V off. The measured values were interpolated or scaled from other doses, and the other elements and quantities are unchecked at this one. Measured with Al alone, in other stacks: +40 mV for each 10¹⁴/cm² (Suarez-Segovia et al., IEEE Electron Device Letters), and +0.12 V for 0.56 nm of its oxide (Zheng et al., IEEE Transactions on Electron Devices, 2022).", "limits": "There is no silicon channel, gate metal or fixed charge, and the layer was put at the interface by hand. The potentials have no explicit long-range electrostatics. PET-MAD's energies favour large dipoles more than r²SCAN's do, so it probably exaggerates differences between layers. The slab's free faces can set its gap. The melt's height is fixed by an assumed volume for each oxide, which the added thickness mostly repeats.", "note": "This is one small glass. Its step scatters from glass to glass by 0.6 to 1.2 V, depending on the layer, so only the mean of many is a prediction. A state's shares are as the DFT code divides it among the atoms, and another division would give other shares.", "zero_of_the_shifts": "The blank only adds HfO₂ to HfO₂, which should shift nothing, yet its vacuum step lies 0.41 ± 0.05 V from that of the stack with no layer, for an unknown cause. So the zero of these shifts is unsure by about that much, and those from the blank were mostly more negative than the measured ones.", "threshold_shift_of_all_cells_V": {"mean": 0.295, "standard_error": 0.088, "cells": 125, "mean_from_the_stack_with_no_layer": 0.718}, "r2SCAN": {"vacuum_step_hafnia_less_silica_eV": -1.498, "slab_gap_eV": 4.048, "highest_filled_state_shares": {"O": 0.94, "Si": 0.0, "Hf": 0.01, "Al": 0.05}, "lowest_empty_state_shares": {"O": 0.39, "Si": 0.0, "Hf": 0.61, "Al": 0.0}, "threshold_shift_V": -0.361, "largest_force_left_eV_per_angstrom": 0.063, "dopants": {"Al": {"effective_coordination_number": 3.95, "oxygen_bond_angstrom": 1.782, "share_of_its_oxygens_on_Si": 0.37, "share_of_its_oxygens_on_Hf": 0.5}}, "Si_O_Si_bridges": 42, "oxygens_on_one_Si": 12, "O_O_bonds": 0}, "structure_from_the_learned_potentials": {"cell_angstrom": [10.5, 10.5, 29.0], "elements": "O Si O O O O Si O O O Si O O Si O O Si Si Si O O Si O O O Si Si O Si O O O Si O O Si Si O O Si O Si O Si O O O O Si Si O O Si O O Si O O Si O O O O O O O Si O O O Si O O O Hf O O O O O Hf O O Hf O O Hf O O O Hf O O O Hf O O O Hf O Hf O O O O O O O O O O O Hf O O Hf Hf Hf O O Hf O O Hf Hf Hf Hf Hf Hf Hf O O O Hf Hf Hf O O O O O O Hf O O O O O O O Al O O Al Al O Al Al Al O Al Al Al Al O O O Al Al O O O O O", "tags": "010010001011001101110100101100110100100110001000000100100001011101101111112212221112112212212112212111222112122222112122222121222111111121111212111111111111111111111111111111", "positions_angstrom": [[7.891, 5.193, 6.16], [9.336, 2.0, 10.327], [6.822, 0.282, 7.89], [1.609, 0.13, 7.84], [1.929, 1.399, 10.105], [0.536, 1.276, 5.719], [8.693, 3.921, 6.824], [8.406, 7.182, 7.861], [3.902, 8.657, 11.528], [0.491, 7.145, 7.754], [8.61, 4.795, 9.896], [7.853, 1.725, 9.702], [2.058, 3.404, 5.21], [9.74, 7.282, 8.8], [9.489, 6.173, 9.964], [7.114, 8.968, 9.776], [4.563, 2.6, 8.099], [1.516, 8.263, 10.035], [7.129, 6.113, 16.187], [7.055, 5.136, 10.235], [5.439, 8.671, 7.593], [8.523, 10.002, 13.68], [3.94, 5.146, 5.072], [1.858, 6.798, 5.481], [2.759, 8.596, 8.976], [4.308, 0.776, 5.77], [5.825, 6.035, 10.861], [2.547, 6.21, 13.011], [6.03, 9.64, 8.744], [7.02, 7.79, 5.687], [6.026, 9.934, 11.998], [3.91, 0.973, 11.703], [7.302, 1.797, 8.156], [10.438, 8.518, 9.631], [4.41, 7.724, 5.326], [0.564, 7.515, 6.157], [7.044, 8.808, 11.409], [9.622, 7.086, 5.53], [4.414, 2.258, 5.021], [3.177, 2.152, 10.838], [7.91, 0.947, 14.052], [1.221, 1.483, 8.643], [6.127, 2.892, 8.196], [3.434, 6.524, 5.807], [4.959, 5.183, 11.902], [3.928, 3.719, 7.144], [5.436, 10.142, 5.413], [4.317, 1.161, 7.362], [8.194, 6.815, 6.281], [3.628, 3.622, 5.555], [8.135, 2.38, 6.872], [8.352, 6.255, 15.201], [0.884, 2.815, 6.139], [3.536, 6.479, 7.417], [10.169, 1.655, 8.967], [1.424, 10.497, 6.219], [8.848, 4.271, 8.385], [2.868, 0.084, 5.482], [5.616, 8.594, 5.976], [9.268, 3.589, 10.786], [0.703, 9.109, 5.9], [6.566, 7.278, 11.633], [2.731, 3.296, 11.862], [4.867, 10.26, 9.662], [10.112, 3.799, 6.051], [4.02, 2.741, 9.603], [3.396, 7.035, 8.972], [1.507, 2.741, 7.656], [4.802, 6.602, 9.679], [8.368, 9.229, 12.235], [4.6, 10.066, 11.258], [2.123, 6.686, 10.087], [4.377, 6.39, 18.076], [9.794, 8.343, 19.472], [10.078, 0.604, 22.449], [8.331, 9.988, 22.162], [10.217, 0.946, 20.335], [6.579, 9.666, 23.974], [8.33, 7.264, 21.97], [8.326, 2.015, 21.963], [7.214, 3.726, 17.614], [8.544, 2.924, 18.814], [1.054, 3.509, 18.374], [4.828, 8.519, 23.551], [10.008, 5.923, 20.322], [3.115, 3.355, 19.934], [1.327, 8.52, 23.555], [1.327, 4.742, 22.165], [3.789, 9.014, 16.794], [4.828, 9.989, 22.16], [8.327, 3.266, 23.549], [4.48, 1.11, 18.052], [8.328, 4.74, 22.163], [1.373, 9.979, 16.06], [8.329, 6.939, 19.716], [3.079, 1.973, 23.918], [3.082, 7.224, 23.927], [6.613, 2.207, 16.356], [6.578, 5.853, 22.454], [3.064, 0.818, 20.289], [10.48, 9.804, 17.799], [1.125, 5.028, 15.491], [4.826, 4.741, 22.163], [6.575, 7.225, 23.922], [6.577, 1.974, 23.917], [3.097, 6.208, 20.293], [5.799, 3.535, 18.947], [4.824, 7.266, 21.967], [6.863, 8.142, 18.841], [4.826, 2.015, 21.963], [10.074, 1.972, 23.922], [1.327, 9.99, 22.162], [3.077, 0.604, 22.448], [1.324, 7.268, 21.972], [4.259, 8.966, 19.677], [8.338, 1.296, 19.783], [8.329, 8.518, 23.553], [2.882, 4.848, 18.544], [3.076, 9.666, 23.975], [1.324, 2.017, 21.965], [4.826, 3.266, 23.549], [10.08, 9.665, 23.978], [10.075, 7.223, 23.931], [1.049, 7.202, 19.782], [10.077, 5.856, 22.457], [1.424, 2.09, 19.793], [1.326, 3.268, 23.551], [6.58, 0.602, 22.447], [3.076, 5.856, 22.455], [0.364, 3.612, 16.467], [1.593, 8.798, 18.661], [3.585, 3.838, 17.004], [6.45, 0.927, 20.317], [7.466, 9.053, 17.109], [4.979, 7.193, 19.83], [4.788, 2.119, 19.831], [6.577, 4.414, 23.976], [6.606, 6.065, 20.387], [6.22, 10.216, 16.331], [9.452, 8.307, 16.871], [6.065, 4.879, 15.957], [10.077, 4.413, 23.979], [3.158, 10.056, 18.54], [3.076, 4.414, 23.978], [0.511, 7.467, 14.537], [9.651, 0.774, 16.172], [6.201, 7.46, 16.281], [1.284, 2.268, 15.335], [7.756, 5.739, 17.714], [1.422, 8.971, 11.579], [5.212, 1.098, 16.434], [8.881, 3.346, 16.098], [1.416, 0.801, 18.298], [2.732, 7.99, 12.602], [2.78, 2.111, 14.303], [1.795, 0.832, 13.458], [9.462, 7.622, 15.198], [2.988, 9.772, 15.373], [4.269, 4.623, 15.648], [1.397, 6.092, 18.232], [1.875, 6.43, 14.721], [0.531, 0.615, 15.007], [8.221, 1.727, 15.596], [4.423, 7.383, 16.607], [3.017, 8.576, 14.176], [3.685, 3.726, 14.199], [8.504, 10.426, 18.317], [0.672, 0.074, 12.254], [3.466, 4.704, 12.619], [8.22, 8.902, 14.833], [3.824, 0.944, 15.265], [3.574, 6.275, 15.526], [10.172, 10.187, 13.699], [9.986, 1.092, 11.474]]}, "structure_after_r2SCAN": {"cell_angstrom": [10.5, 10.5, 29.0], "elements": "O Si O O O O Si O O O Si O O Si O O Si Si Si O O Si O O O Si Si O Si O O O Si O O Si Si O O Si O Si O Si O O O O Si Si O O Si O O Si O O Si O O O O O O O Si O O O Si O O O Hf O O O O O Hf O O Hf O O Hf O O O Hf O O O Hf O O O Hf O Hf O O O O O O O O O O O Hf O O Hf Hf Hf O O Hf O O Hf Hf Hf Hf Hf Hf Hf O O O Hf Hf Hf O O O O O O Hf O O O O O O O Al O O Al Al O Al Al Al O Al Al Al Al O O O Al Al O O O O O", "tags": "010010001011001101110100101100110100100110001000000100100001011101101111112212221112112212212112212111222112122222112122222121222111111121111212111111111111111111111111111111", "positions_angstrom": [[7.891, 5.193, 6.16], [9.329, 2.006, 10.321], [6.822, 0.282, 7.89], [1.609, 0.13, 7.84], [1.934, 1.337, 10.096], [0.536, 1.276, 5.719], [8.693, 3.921, 6.824], [8.406, 7.182, 7.861], [3.898, 8.661, 11.485], [0.491, 7.145, 7.754], [8.613, 4.8, 9.892], [7.851, 1.726, 9.697], [2.058, 3.404, 5.21], [9.74, 7.282, 8.8], [9.505, 6.172, 9.963], [7.096, 8.933, 9.759], [4.563, 2.6, 8.099], [1.517, 8.277, 9.973], [7.084, 5.99, 16.031], [7.059, 5.146, 10.211], [5.439, 8.671, 7.593], [8.515, 9.94, 13.605], [3.94, 5.146, 5.072], [1.858, 6.798, 5.481], [2.77, 8.608, 8.928], [4.308, 0.776, 5.77], [5.816, 6.023, 10.833], [2.509, 6.15, 12.894], [6.03, 9.64, 8.744], [7.02, 7.79, 5.687], [6.029, 9.908, 11.992], [3.93, 0.986, 11.701], [7.302, 1.797, 8.156], [10.432, 8.538, 9.596], [4.41, 7.724, 5.326], [0.564, 7.515, 6.157], [7.028, 8.772, 11.386], [9.622, 7.086, 5.53], [4.414, 2.258, 5.021], [3.162, 2.124, 10.814], [7.882, 0.873, 13.972], [1.221, 1.483, 8.643], [6.127, 2.892, 8.196], [3.434, 6.524, 5.807], [4.93, 5.144, 11.833], [3.928, 3.719, 7.144], [5.436, 10.142, 5.413], [4.317, 1.161, 7.362], [8.194, 6.815, 6.281], [3.628, 3.622, 5.555], [8.135, 2.38, 6.872], [8.322, 6.165, 15.072], [0.884, 2.815, 6.139], [3.536, 6.479, 7.417], [10.172, 1.68, 8.964], [1.424, 10.497, 6.219], [8.848, 4.271, 8.385], [2.868, 0.084, 5.482], [5.616, 8.594, 5.976], [9.258, 3.591, 10.786], [0.703, 9.109, 5.9], [6.542, 7.253, 11.638], [2.652, 3.294, 11.761], [4.88, 10.28, 9.661], [10.112, 3.799, 6.051], [4.009, 2.722, 9.592], [3.408, 7.049, 8.953], [1.507, 2.741, 7.656], [4.817, 6.627, 9.654], [8.382, 9.183, 12.154], [4.604, 10.069, 11.252], [2.126, 6.702, 10.049], [4.321, 6.27, 17.926], [9.728, 8.212, 19.352], [10.008, 0.44, 22.296], [8.26, 9.824, 22.009], [10.147, 0.788, 20.178], [6.508, 9.502, 23.821], [8.259, 7.1, 21.817], [8.255, 1.85, 21.81], [7.154, 3.626, 17.511], [8.486, 2.81, 18.702], [1.006, 3.394, 18.242], [4.757, 8.354, 23.398], [9.935, 5.78, 20.169], [3.058, 3.205, 19.786], [1.256, 8.356, 23.402], [1.256, 4.577, 22.012], [3.748, 8.89, 16.674], [4.757, 9.825, 22.007], [8.256, 3.101, 23.396], [4.425, 0.975, 17.92], [8.258, 4.575, 22.01], [1.357, 9.887, 15.966], [8.262, 6.824, 19.596], [3.008, 1.809, 23.766], [3.012, 7.06, 23.774], [6.578, 2.087, 16.277], [6.507, 5.689, 22.301], [2.993, 0.672, 20.145], [10.417, 9.699, 17.707], [1.069, 4.936, 15.353], [4.755, 4.576, 22.01], [6.504, 7.061, 23.769], [6.506, 1.809, 23.764], [3.032, 6.055, 20.142], [5.731, 3.41, 18.829], [4.753, 7.101, 21.814], [6.797, 8.012, 18.713], [4.755, 1.85, 21.81], [10.003, 1.808, 23.769], [1.256, 9.826, 22.009], [3.006, 0.44, 22.295], [1.254, 7.103, 21.82], [4.197, 8.833, 19.535], [8.27, 1.168, 19.642], [8.258, 8.353, 23.4], [2.831, 4.708, 18.404], [3.006, 9.502, 23.822], [1.253, 1.853, 21.812], [4.756, 3.101, 23.396], [10.009, 9.5, 23.825], [10.004, 7.058, 23.778], [0.984, 7.052, 19.629], [10.006, 5.691, 22.304], [1.363, 1.958, 19.651], [1.255, 3.103, 23.398], [6.509, 0.438, 22.294], [3.006, 5.691, 22.302], [0.305, 3.541, 16.348], [1.524, 8.674, 18.55], [3.556, 3.717, 16.862], [6.386, 0.78, 20.17], [7.418, 8.92, 16.967], [4.922, 7.066, 19.676], [4.729, 1.972, 19.686], [6.506, 4.249, 23.824], [6.539, 5.919, 20.241], [6.179, 10.094, 16.209], [9.428, 8.214, 16.739], [6.03, 4.753, 15.797], [10.006, 4.248, 23.826], [3.091, 9.918, 18.399], [3.005, 4.249, 23.826], [0.48, 7.387, 14.401], [9.626, 0.716, 16.092], [6.149, 7.33, 16.132], [1.268, 2.191, 15.267], [7.692, 5.63, 17.569], [1.422, 8.956, 11.52], [5.185, 0.977, 16.32], [8.823, 3.268, 15.989], [1.365, 0.687, 18.162], [2.719, 7.93, 12.51], [2.76, 2.027, 14.241], [1.785, 0.764, 13.387], [9.434, 7.525, 15.07], [2.96, 9.676, 15.264], [4.24, 4.515, 15.519], [1.343, 5.962, 18.076], [1.824, 6.333, 14.594], [0.514, 0.55, 14.949], [8.188, 1.649, 15.511], [4.376, 7.267, 16.456], [3.005, 8.475, 14.089], [3.655, 3.628, 14.078], [8.426, 10.302, 18.179], [0.654, 0.034, 12.202], [3.431, 4.654, 12.528], [8.188, 8.812, 14.721], [3.803, 0.839, 15.161], [3.527, 6.152, 15.388], [10.157, 10.132, 13.64], [9.975, 1.073, 11.447]]}, "run_times": ["melt and quench of 2 cells with the learned potential PET-MAD, 64 runs (174 atoms): 3,056 to 6,190 s each on 4 vCPUs (AMD EPYC).", "r²SCAN relaxation, 128 runs (174 atoms): 103 to 1,002 s each on 16 vCPUs (AMD EPYC, Intel Xeon).", "HSE06 single point, 4 runs (174 atoms): 357 to 930 s each on 16 vCPUs (AMD EPYC, Intel Xeon)."]}